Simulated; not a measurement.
{"formula": "C12H14N2O4SZn", "space_group": "P-1", "property": "band gap", "method": {"name": "HSE06, without phonons or spin–orbit coupling, but for the values that name the coupling", "program": "dft", "known_error": ""}, "notes": ["Coordinates of k are in the reciprocal axes of the conventional cell."], "structure": {"cell": {"a": 7.171, "b": 9.531, "c": 10.947, "alpha": 114.02, "beta": 96.45, "gamma": 105.31}, "sites": [["N", "2i", 0.0878, 0.3287, 0.3817], ["N", "2i", 0.2506, 0.4581, 0.6488], ["H", "2i", 0.0223, 0.7426, 0.9484], ["H", "2i", 0.1047, 0.8698, 0.7926], ["H", "2i", 0.1459, 0.6286, 0.1234], ["H", "2i", 0.1652, 0.1421, 0.7772], ["H", "2i", 0.2756, 0.0303, 0.009], ["H", "2i", 0.2285, 0.0268, 0.1649], ["H", "2i", 0.2301, 0.4698, 0.0231], ["H", "2i", 0.2711, 0.4317, 0.8255], ["H", "2i", 0.3065, 0.0563, 0.7196], ["H", "2i", 0.3982, 0.649, 0.1692], ["H", "2i", 0.394, 0.6782, 0.4046], ["H", "2i", 0.4233, 0.9655, 0.1022], ["H", "2i", 0.481, 0.7912, 0.6147], ["H", "2i", 0.5123, 0.7167, 0.9761], ["Zn", "2i", 0.0724, 0.2241, 0.5162], ["C", "2i", 0.0026, 0.2525, 0.2464], ["C", "2i", 0.0495, 0.324, 0.1612], ["C", "2i", 0.1918, 0.4802, 0.2167], ["C", "2i", 0.2232, 0.4802, 0.438], ["C", "2i", 0.2464, 0.561, 0.1279], ["C", "2i", 0.2798, 0.5584, 0.3581], ["C", "2i", 0.3078, 0.5551, 0.5884], ["C", "2i", 0.3219, 0.5169, 0.7842], ["C", "2i", 0.344, 0.0517, 0.1119], ["C", "2i", 0.4375, 0.7148, 0.6645], ["C", "2i", 0.4542, 0.6744, 0.8665], ["C", "2i", 0.4857, 0.2232, 0.194], ["O", "2i", 0.03, 0.826, 0.3174], ["O", "2i", 0.2225, 0.8955, 0.5362], ["O", "2i", 0.261, 0.1089, 0.4602], ["O", "2i", 0.2862, 0.1245, 0.8082], ["S", "2i", 0.2421, 0.9292, 0.4099]], "relaxed_in": "r²SCAN+rVV10", "starting_structure": "a measured one from the Crystallography Open Database"}, "values": {"band_gap_eV": 3.34, "gap_type": "direct", "valence_top_at": "Γ", "conduction_bottom_at": "Γ", "least_direct_gap_eV": 3.34, "band_gap_with_spin_orbit_eV": 3.34}, "ground_state": {"method": "r²SCAN+rVV10", "program": "dft", "energy_above_hull_meV_per_atom": 181, "band_gap_eV": 2.33, "magnetic_order": "none"}, "notes_on_the_results": {"notes": ["The valence bands are as high at the zone-boundary point k = (0, 0.5, 0), to within 0.01 eV.", "Spin–orbit coupling doesn't change the gap in r²SCAN on this structure, and so is taken not to change HSE06's.", "The remaining notes are on the crystal's structure and ground state.", "Its volume ends 6% smaller than in the measured structure from which it began. The calculation leaves out thermal and zero-point expansion."]}, "run_times": {"this_property": ["HSE06 single point with band energies (68 atoms, 18 k-points, bands at 6 k-points): 58 s on 32 vCPUs (Intel Xeon).", "r²SCAN single point, 2 runs (68 atoms): 13 s (24 k-points) and 14 s (72 k-points) on 16 vCPUs.", "r²SCAN single point with band energies, 2 runs (68 atoms, 24 k-points): 18 s (bands at 76 k-points) and 18 s (bands at 14 k-points) on 16 vCPUs.", "r²SCAN+SOC single point with band energies (68 atoms, 24 k-points, with a search for the band edges over many further k-points): 39 s on 16 vCPUs (Intel Xeon).", "Together these used 58 vCPU-minutes.", "Of these, the runs added for a study of the band edges with spin–orbit coupling (methods run: r²SCAN, r²SCAN+SOC) used 27 vCPU-minutes.", "A calculation may also rest on runs that weren't added for it."]}}